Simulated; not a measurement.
{"formula": "Y(SeO4)F", "space_group": "C2/m", "property": "dielectric response", "method": {"name": "r²SCAN perturbation theory, at 0 K", "program": "dft", "known_error": "In our tests against measurements, in r²SCAN, electronic permittivities of main-group and closed-shell compounds were typically 4% too high (65 crystals), and static ones under 20 were 4% off (85, mostly measured at room temperature)."}, "notes": ["The indices and the reflectance, at normal incidence, hold well below the gap and above the vibrations, and the polarisability is by Clausius and Mossotti's relation. A single permittivity is a mean over directions, and the single index and the reflectance follow from the mean electronic permittivity. The principal indices are listed lowest first, and the birefringence is their spread.", "Tensors have x along a and y in the plane of a and b, and a Born tensor is that of the atom at its site's listed position, with a row for each direction of the field. An element's sites are numbered in the structure's order.", "The listed frequencies are harmonic, at Γ and transverse, with each degenerate set given once. Stability away from Γ wasn't calculated.", "The remaining notes are on the crystal's structure and ground state.", "The gap in r²SCAN is typically 20 to 30% too narrow, by our tests."], "structure": {"cell": {"a": 9.065, "b": 7.114, "c": 6.657, "beta": 106.1}, "sites": [["Y", "4i", 0.2053, 0, 0.1199], ["Se", "4i", 0.35, 0, 0.7188], ["O", "4i", 0.2392, 0, 0.4824], ["O", "4i", 0.469, 0, 0.2686], ["O", "8j", 0.1922, 0.3228, 0.1438], ["F", "4i", 0.0226, 0, 0.8258]], "relaxed_in": "r²SCAN", "starting_structure": "a calculated one from the Alexandria database"}, "values": {"static_permittivity": 7.51, "electronic_permittivity": 2.8, "ionic_permittivity": 4.71, "refractive_index": 1.67, "principal_refractive_indices": [1.646, 1.678, 1.696], "birefringence": 0.05, "reflectance_below_the_gap": 0.064, "electronic_polarisability_Å3_per_formula_unit": 9.24, "static_permittivity_tensor": [[7.5, 0, -0.13], [0, 7.52, 0], [-0.13, 0, 7.51]], "electronic_permittivity_tensor": [[2.83, 0, -0.03], [0, 2.71, 0], [-0.03, 0, 2.86]], "born_charges_e": [{"site": "Y", "mean": 4.09, "tensor": [[4.29, 0, 0.44], [0, 3.97, 0], [-0.04, 0, 4.01]]}, {"site": "Se", "mean": 3.68, "tensor": [[3.67, 0, -0.43], [0, 3.45, 0], [0.08, 0, 3.91]]}, {"site": "O1", "mean": -1.49, "tensor": [[-0.89, 0, -0.03], [0, -0.9, 0], [-0.18, 0, -2.69]]}, {"site": "O2", "mean": -1.53, "tensor": [[-2.67, 0, -0.37], [0, -0.82, 0], [-0.26, 0, -1.11]]}, {"site": "O3", "mean": -1.73, "tensor": [[-1.26, 0.39, 0.4], [0.39, -2.46, -0.45], [0.41, -0.36, -1.47]]}, {"site": "F", "mean": -1.28, "tensor": [[-1.88, 0, -0.4], [0, -0.77, 0], [-0.42, 0, -1.18]]}], "infrared_active_frequencies_cm-1": [72, 140, 165, 180, 184, 207, 265, 314, 329, 331, 379, 388, 401, 491, 795, 858, 928, 959], "permittivity_that_each_adds": [0.01, 0.07, 0.9, 0.82, 0.94, 0.05, 0.24, 0.04, 0.35, 0.3, 0.09, 0.31, 0.0, 0.11, 0.21, 0.08, 0.06, 0.11], "other_optical_frequencies_cm-1": [67, 86, 109, 125, 142, 160, 162, 202, 237, 257, 306, 337, 369, 401, 408, 440, 485, 830, 885, 928, 941], "highest_polar_longitudinal_frequency_cm-1": 1021}, "ground_state": {"method": "r²SCAN", "program": "dft", "energy_above_hull_meV_per_atom": 0, "magnetic_order": "none"}, "notes_on_the_results": {"notes": ["Of the 4.71 that the ions add to the mean permittivity, 0.94 comes from the vibration at 184 cm⁻¹ (kinetic energy 44% F, 35% Y and 20% O), 0.90 from that at 165 cm⁻¹ (38% Y, 31% O, 15% Se and 15% F) and 0.82 from that at 180 cm⁻¹ (54% Y, 23% O and 20% Se). The polar vibrations' mean frequency, weighted by what each adds and taken over inverse squares, is 214 cm⁻¹.", "The lowest optical vibration's kinetic energy is 77% F and 22% O, and the highest one's 80% O and 20% Se.", "The structure's symmetry forbids piezoelectricity."]}, "run_times": {"this_property": ["r²SCAN DFPT Γ-point phonons, permittivity and Born charges with their ground state (14 atoms, 48 k-points, further k-points of its own for the field's response): 39 s on 16 vCPUs (AMD EPYC)."]}}